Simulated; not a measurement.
{"formula": "Ti6InSb", "space_group": "Amm2", "property": "Mössbauer parameters", "of": {"nucleus": "121Sb"}, "method": {"name": "r²SCAN", "program": "dft", "known_error": "In our tests its isomer shifts missed 16 measured ones by 0.5 mm/s on average, and its quadrupole couplings missed 83 measured ones of various elements, three of them Sb's, by 10% in the median."}, "notes": ["The parameters are for atoms at rest. Velocities are for the γ ray of 37.13 keV. The coupling is eQVzz, for the ground level's tabulated quadrupole moment Q of −543 mb (Stone, IAEA, INDC(NDS)-0833, 2021).", "The hyperfine field rests on the calculated magnetic order, leaves out its orbital and dipolar parts, and isn't given as a value. At Sb in Pd₂MnSb it was 15% too large (Phys. Rev. C 13, OSTI 7362589).", "The isomer shift is against InSb, from the density at the nucleus by a straight line that is fitted to the measured shifts of 16 sites. In our tests that line put InSb itself at +0.47 mm/s, and not at zero. How well it ranks similar crystals hasn't been tested.", "Spin–orbit coupling is left out, which can move the gradients at and beside In and Sb. In our tests it moved some heavy elements' by next to nothing, and Bi's in Bi₂Se₃ by over half.", "The gradients are those of the magnetic state, whose order, uneven filling of the orbitals or slight distortion can give a site a gradient or an asymmetry that the structure's symmetry forbids.", "The remaining notes are on the crystal's structure and ground state.", "r²SCAN can give a metal moments that are too large, or that the real one lacks, and can choose the wrong order."], "caution": "The crystal's structure or ground state is in some doubt; see the notes after the results.", "structure": {"cell": {"a": 4.734, "b": 6.137, "c": 9.894}, "sites": [["Ti", "2a", 0, 0, 0], ["Ti", "2b", 0.5, 0, 0.2786], ["Ti", "4d", 0, 0.24, 0.7331], ["Ti", "4e", 0.5, 0.2577, 0.0492], ["In", "2a", 0, 0, 0.473], ["Sb", "2b", 0.5, 0, 0.8069]], "relaxed_in": "r²SCAN", "starting_structure": "a calculated one from the Alexandria database"}, "values": {"sites": {"Sb": {"isomer_shift_mm_per_s": 2.77, "quadrupole_coupling_mm_per_s": -1.25, "Vzz_1e21_V_per_m2": 2.85, "asymmetry": 0.74, "Vzz_axis": "along b (towards a neighbouring Ti)", "contact_hyperfine_field_T": null}}}, "ground_state": {"method": "r²SCAN", "program": "dft", "energy_above_hull_meV_per_atom": 4, "magnetic_order": "antiferromagnetic"}, "notes_on_the_results": {"notes": ["At Sb the calculation gives a contact hyperfine field of size 3.6 T.", "By Löwdin's projections, Sb's valence shell holds 1.51 s and 3.89 p electrons, of which the p orbital along the axis of Vzz holds 1.29 electrons, and the two across it 1.30 each on average. These counts move charge from anions to cations, so they compare only between sites with like neighbours, and to about 0.03 electron. In our tests an imbalance of under 0.2 electron followed the gradient poorly. In a few test crystals an s electron was worth about −19 mm/s of shift, and a p electron +1.", "The remaining notes are on the crystal's structure and ground state.", "Against the structure on which the magnetic orders were first compared, the lowest one's relaxation strains the crystal by up to 1.9% and shifts atoms by up to 0.08 Å."]}, "run_times": {"this_property": ["r²SCAN single point with electric field gradients, 2 runs (16 atoms, spin-polarised): 2.9 min (320 k-points) and 4.5 min (640 k-points) on 16 vCPUs (AMD EPYC).", "r²SCAN single point (16 atoms, 336 k-points, spin-polarised): 3.2 min on 16 vCPUs (AMD EPYC).", "Together these used 2.8 vCPU-hours."]}}